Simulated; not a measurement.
{"formula": "AuSe2", "space_group": "P2_1/m", "property": "Mössbauer parameters", "of": {"nucleus": "197Au"}, "method": {"name": "r²SCAN", "program": "dft", "known_error": "Those of linear gold(I) were 11 to 38% too small, and those of square-planar gold(III) up to 1.9 mm/s off, most of all where the measured one is near zero."}, "notes": ["Spin–orbit coupling is left out, which can move the gradients at and beside Au. In our tests it moved some heavy elements' by next to nothing, and Bi's in Bi₂Se₃ by over half."], "structure": {"cell": {"a": 4.458, "b": 7.817, "c": 8.273, "beta": 92.15}, "sites": [["Au", "2a", 0, 0, 0], ["Au", "2e", 0.409, 0.25, 0.6476], ["Se", "2e", 0.3335, 0.25, 0.9436], ["Se", "2e", 0.4149, 0.25, 0.3482], ["Se", "4f", 0.081, 0.0074, 0.3003]], "relaxed_in": "r²SCAN", "starting_structure": "a calculated one, made by putting other elements into a structure from the Materials Project or the Crystallography Open Database and relaxing it with the learned potential PET-OMat"}, "values": {"sites": {"Au1": {"isomer_shift_mm_per_s": null, "quadrupole_splitting_mm_per_s": 2.43, "Vzz_1e21_V_per_m2": 22.2, "asymmetry": 0.45, "Vzz_axis": "at 89° to its shortest bond (to Se)"}, "Au2": {"isomer_shift_mm_per_s": null, "quadrupole_splitting_mm_per_s": -3.19, "Vzz_1e21_V_per_m2": -29.9, "asymmetry": 0.21, "Vzz_axis": "towards a neighbouring Se"}}}, "ground_state": {"method": "r²SCAN", "program": "dft", "energy_above_hull_meV_per_atom": 30, "magnetic_order": "none"}, "notes_on_the_results": {"notes": ["The parameters are for atoms at rest. Velocities are for the γ ray of 77.3 keV. The splitting has the sign of eQVzz, for the ground level's tabulated quadrupole moment Q of +547 mb (Stone, IAEA, INDC(NDS)-0833, 2021). A site's number counts its element's sites in the structure's order.", "At Au1 the isomer shift comes out as +1.81 mm/s.", "At Au2 the isomer shift comes out as +0.59 mm/s.", "By Löwdin's projections in the DFT code, Au1's d orbitals hold 9.47 electrons, and dxy + dx²−y² − (dxz + dyz)/2 − dz² is −0.36, with z along the axis of Vzz; Au2's d orbitals hold 9.67 electrons, and dxy + dx²−y² − (dxz + dyz)/2 − dz² is +0.17, with z along the axis of Vzz. These counts move charge from anions to cations, so they compare only between sites with like neighbours, and to about 0.03 electron. A positive imbalance makes Vzz more positive, but uneven p orbitals, which aren't counted, often outweigh it.", "The isomer shift is against a source in Pt, from the density at the nucleus by a straight line that is fitted to the measured shifts of 12 sites. It misses those by nearly a fifth of their range, so the shift isn't given as a value."]}, "run_times": {"this_property": ["r²SCAN single point with electric field gradients (12 atoms, 660 k-points): 37 s on 16 vCPUs (Intel Xeon).", "r²SCAN single point with electric field gradients on a coarser k-mesh as a check (12 atoms, 330 k-points): 60 s on 4 vCPUs (Intel Xeon).", "r²SCAN single point (12 atoms, 330 k-points): 27 s on 16 vCPUs (AMD EPYC).", "Together these used 21 vCPU-minutes."]}}